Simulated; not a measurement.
{"formula": "GaSnMoO6", "space_group": "P4_2nm", "property": "band gap and magnetic moments under pressure", "method": {"name": "r²SCAN+U (U = 2.7 eV on Mo), from cells of slightly less and more volume with the shape and atoms relaxed, at 0 K", "program": "dft", "known_error": "In our tests of r²SCAN on nine mostly stiff crystals without moments, the gap's dE/d ln V was on average 1.0 eV from the measured one and its dE/dP 7 meV per GPa, though a soft crystal's error per GPa can be many times that, and those tests say nothing of a magnet's slopes."}, "notes": ["The slopes leave out spin–orbit coupling, which can change them.", "The remaining notes are on the crystal's structure and ground state.", "The gap in r²SCAN+U may be too narrow, but a U on Mo or W can also open a gap in a crystal that is really a metal.", "r²SCAN+U can choose the wrong magnetic order, or give one to a crystal that really has none.", "A U can give moments to a compound with one d electron that really has none, as it does the metal SrVO₃, and VO₂, whose ions really pair."], "caution": "Some of these results are doubtful; see the notes after them.", "values": {"gap_slope_with_pressure_meV_per_GPa": 2.9, "gap_slope_with_log_volume_eV": -0.65, "least_direct_gap_slope_with_log_volume_eV": -0.59, "log_moment_slope_with_log_volume": 0.57, "hydrostatic_bulk_modulus_GPa": 225}, "structure": {"cell": {"a": 4.612, "c": 9.358}, "sites": [["Ga", "2a", 0, 0, 0], ["Sn", "2a", 0, 0, 0.334], ["Mo", "2a", 0, 0, 0.6672], ["O", "4c", 0.1885, 0.1885, 0.8338], ["O", "4c", 0.1989, 0.1989, 0.5057], ["O", "4c", 0.2032, 0.2032, 0.163]], "relaxed_in": "r²SCAN+U (U = 2.7 eV on Mo)", "starting_structure": "a calculated one from the Alexandria database"}, "ground_state": {"method": "r²SCAN+U", "program": "dft", "energy_above_hull_meV_per_atom": 14, "band_gap_eV": 2.0, "band_gap_with_spin_orbit_eV": 2.0, "magnetic_order": "antiferromagnetic"}, "notes_on_the_results": {"notes": ["With 2% less and more volume (steps of 0.02 in ln V), and the shape and atoms relaxed, in the same magnetic order, the pressure changes by +4.72 and −4.28 GPa, which is a bulk modulus of 225 GPa. Each 1% of volume changes a by 0.39% and c by 0.22%.", "The r²SCAN+U gap changes by +13 meV when squeezed and by −13 meV when stretched, so dE/d ln V is −0.65 eV and dE/dP is 2.9 meV per GPa.", "The least direct gap changes by +11 meV when squeezed and by −12 meV when stretched, so its dE/d ln V is −0.59 eV and its dE/dP is 2.6 meV per GPa.", "The integral of the spin density's size, which is 0.13 μB per atom, changes by −1.09% when squeezed and by +1.17% when stretched, so d ln m/d ln V is 0.57.", "A slope of under 1 eV in the volume is within the method's error, so even its sign is unsure."]}, "run_times": {"this_property": ["r²SCAN+U relaxation in a fixed cell, 5 runs (18 atoms, 192 k-points, spin-polarised): from 34 s (1 step) to 66 s (5 steps) on 16 vCPUs (AMD EPYC), summing to 3.9 min.", "r²SCAN+U single point with band energies, 3 runs (18 atoms, 192 k-points, bands at 48 k-points, spin-polarised): 25 to 30 s each on 16 vCPUs (AMD EPYC), summing to 84 s.", "Together these used 84 vCPU-minutes."]}}